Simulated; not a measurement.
{"formula": "Ni2InTaO6", "space_group": "R3", "property": "relaxed structure and formation energy", "method": {"name": "r²SCAN+U (U = 2.4 eV on Ni)", "program": "dft", "known_error": "On oxides and halides with a U in our tests, it missed measured formation enthalpies by 0.03 eV per atom and volumes by 1% on average. Its competing phases and elements may have used any of our builds. Put on one zero, their energies agreed within 0.13 meV per atom in nine of ten, but about one magnetic run in fifty ended in another state."}, "notes": ["A learned potential took the relaxation's first steps, and DFT finished it. No distortion of lower symmetry was looked for, except any that an order of spins or orbitals brings, so the crystal may be unstable against one.", "The values with spin–orbit coupling rest on a further run, with no atom moved and the spins started along c. All the others leave it out.", "The hull is built from a list of measured and predicted phases of these elements, in the same method. Most of those were relaxed by a learned potential and then loosely by DFT, which in a few left the potential's cell as it was.", "The energies of the metals with a U, and of O₂, F₂ and Cl₂, each have a shift that is fitted to measured formation enthalpies.", "A label such as Ni1 counts that element's sites, in the structure's order.", "Our list of phases has no other structure of this formula, so none was compared.", "In our tests on oxides of divalent Mn or Ni, the gap in r²SCAN with a U was mostly too narrow, by up to 1.8 eV.", "r²SCAN+U can choose the wrong magnetic order, or give one to a crystal that really has none."], "structure": {"cell": {"a": 5.21, "c": 14.154}, "sites": [["Ni", "3a", 0, 0, 0], ["Ni", "3a", 0, 0, 0.4992], ["In", "3a", 0, 0, 0.7072], ["Ta", "3a", 0, 0, 0.2025], ["O", "9b", 0.0112, 0.7142, 0.1029], ["O", "9b", 0.0229, 0.3419, 0.2645]], "relaxed_in": "r²SCAN+U (U = 2.4 eV on Ni)", "before_relaxation": {"source": "a calculated one from the Alexandria database", "space_group": "R3", "cell": {"a": 5.267, "c": 14.284}, "sites": [["Ni", "3a", 0, 0, 0], ["Ni", "3a", 0, 0, 0.4984], ["In", "3a", 0, 0, 0.7079], ["Ta", "3a", 0, 0, 0.2031], ["O", "9b", 0.0102, 0.7143, 0.1039], ["O", "9b", 0.0227, 0.3409, 0.2652]]}}, "values": {"formation_energy_eV_per_atom": -2.091, "energy_above_hull_meV_per_atom": 41, "band_gap_eV": 3.41, "gap_is_direct": false, "least_direct_gap_eV": 3.53, "density_g_per_cm3": 7.62, "volume_Å3_per_atom": 11.09, "magnetic_order": "ferrimagnetic", "kind_of_order_is_decided_in_this_method": true, "net_moment_μB_per_formula_unit": 0.0, "formation_energy_with_spin_orbit_eV_per_atom": -2.088, "band_gap_with_spin_orbit_eV": 3.4, "dimensions_of_bonding": 3, "is_polar": true, "nearest_neighbours_Å": {"Ta–O": 1.93, "Ni–O": 2.02, "In–O": 2.09}, "neighbours": {"Ni1": "6 O (3 at 2.08 and 3 at 2.10 Å) [NiO₆ octahedron, angles 77 to 100°]", "Ni2": "6 O (3 at 2.02 and 3 at 2.17 Å) [NiO₆ octahedron, angles 81 to 102°]", "In": "6 O (3 at 2.09 and 3 at 2.27 Å) [InO₆ octahedron, angles 78 to 103°]", "Ta": "6 O (3 at 1.93 and 3 at 2.07 Å) [TaO₆ octahedron, angles 79 to 101°]", "O1": "2 Ni at 2.02 and 2.10 Å, 1 Ta at 2.07 Å and 1 In at 2.09 Å", "O2": "1 Ta at 1.93 Å, 2 Ni at 2.08 and 2.17 Å and 1 In at 2.27 Å"}, "shortest_distances_of_other_pairs_Å": {"Ni–Ta": 2.87, "Ni–In": 2.94, "In–Ta": 3.78, "Ni–Ni": 3.82}, "lowest_mixture_of_other_formulas": [{"formula": "InTaO4", "space_group": "P2/c", "share_of_atoms": 0.6, "formation_energy_eV_per_atom": -2.731, "structure_is_from": "the Materials Project"}, {"formula": "NiO", "space_group": "Fm-3m", "share_of_atoms": 0.4, "formation_energy_eV_per_atom": -1.234, "structure_is_from": "the Materials Project"}], "energy_above_that_mixture_meV_per_atom": 41}, "notes_on_the_results": {"notes": ["Through its 6 O, Ni1 shares a face with 1 Ta, edges with 3 In, and corners with 6 Ni (Ni–O–Ni 129 to 135°) and 3 Ta. Through its 6 O, Ni2 shares a face with 1 In, edges with 3 Ta, and corners with 6 Ni (Ni–O–Ni 129 to 135°) and 3 In. Through its 6 O, In shares a face with 1 Ni, edges with 3 Ni, and corners with 3 Ni and 6 Ta. Through its 6 O, Ta shares a face with 1 Ni, edges with 3 Ni, and corners with 3 Ni and 6 In.", "The formation energy is relative to Ni's fitted energy, tetragonal In, bcc Ta and O₂'s fitted energy.", "Its opposed Ni moments are equal, as in an antiferromagnet, and it counts as ferrimagnetic only because no symmetry relates their sites.", "Occupations of the d shells' natural orbitals, out of 1 for each spin, with U = 2.4 eV on Ni: Ni1, majority 1.00 × 3, 0.99 × 2 and minority 1.00 × 2, 0.99, 0.15 × 2; Ni2, majority 1.00 × 4, 0.99 and minority 1.00 × 2, 0.99, 0.15 × 2.", "The band gap runs from the top of the valence bands at a point near k = (0.53, −0.18, 0.62) in the spin of the positive moments to the bottom of the conduction bands at the zone-boundary point k = (0, 0.5, 1) in the other. The least direct gap within one spin lies at the zone-boundary point k = (0, 0.5, 1). Here k is in the reciprocal axes of the conventional cell."]}, "run_times": {"relaxation_and_ground_state": ["The learned potential PET-OMat, first guess at the structure, which DFT may not use (10 atoms): 11 s on 4 vCPUs (AMD EPYC).", "r²SCAN+U single point, 9 runs: from 8 s (10 atoms, 98 k-points, light settings) to 35 s (10 atoms, 7×7×7 k-mesh, spin-polarised) on 4 vCPUs, summing to 2.3 min.", "r²SCAN+U single point, 7 runs (spin-polarised): from 10 s to 16 s (both of those: 10 atoms, 392 k-points) on 16 vCPUs (AMD EPYC), summing to 98 s.", "r²SCAN+U relaxation, 3 runs (spin-polarised): from 8 s (10 atoms, 98 k-points, 5 steps) to 13 s (20 atoms, 49 k-points, 6 steps) on 16 vCPUs (AMD EPYC), summing to 31 s.", "r²SCAN+U single point with band energies, 3 runs (10 atoms, 392 k-points, spin-polarised): from 8 s (bands at 22 k-points) to 18 s (bands at 94 k-points) on 16 vCPUs (AMD EPYC), summing to 37 s.", "r²SCAN+U single point with band energies (10 atoms, 4×4×4 k-mesh, bands at 14 k-points, spin-polarised): 8 s on 4 vCPUs (AMD EPYC).", "r²SCAN+U+SOC single point with band energies (10 atoms, 4×4×4 k-mesh, bands at 14 k-points): 40 s on 4 vCPUs (AMD EPYC).", "Together these used 57 vCPU-minutes."]}}